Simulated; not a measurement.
{"series": "Guests put into the same voids of amorphous Ti₃₇Al₂₇C₃₆, in which only the guest changes", "guest": "Au", "host": "amorphous Ti₃₇Al₂₇C₃₆", "what": "One extra Au atom, put in turn into each cell's roomiest void and the roomiest that lies 4.5 Å or more from that, and the lowest way that was found out of the place in which it comes to rest. That can be the site of a host atom, which it has pushed away. These are single hops, often uphill or with neighbours moving too, and not a path across the film.", "method": "Plane-wave PAW DFT in our DFT code, in neutral cells at the host's own lattice, with a Gaussian smearing of 0.1 eV and no vibrational terms. r²SCAN relaxed the atoms to about 0.025 eV/Å, and ran climbing-image elastic bands to 0.06, at the one k-point (¼, ¼, ¼) and without the program's default test that a top has only one unstable direction. Its energies are single points with a search for lower electronic states, on a shifted 2×2×2 mesh, with a smooth cutoff centred on 510 eV, and are extrapolated to no smearing. PBEsol and RPBE have the same structures, scaled to the host's volume in that functional, with no relaxation or search of their own, so a very low barrier can come out negative. They start from r²SCAN's state, or for a foreign guest from V to Ni afresh, with a moment on it.", "search": "The learned potential PET-MAD-S 1.6 let the guest fall, up to six times, to any lower state that it found within 2 Å or behind a barrier under 0.3 eV. It then pulled it in up to 16 directions until it rested in a well 2 Å or more away, and relaxed up to six of those paths. r²SCAN ran up to four of the lowest. From r²SCAN's start, another learned potential then made bands to up to 32 points around the guest, and r²SCAN ran up to three of the lowest. Where r²SCAN met a lower start, both searches proposed again from there, for up to six rounds in all. r²SCAN's lowest band from the last start that moves the guest 1.8 Å or more is given, with any that ends in a well preferred.", "definitions": "The solution energy is the cell's with the guest, less the host's and that of an atom of the guest's element. Where the host relaxed to a lower state once the guest was taken out, that state is the reference (host_settled_by_eV). The barrier is the path's top over its start, and the top over the element is the sum of those two. Any settling of the glass along the path counts in its top and end. Where the guest's resting place includes the chief moves of a still lower state, which the same cell reached once a guest was taken out in another run, that one is the reference (host_settled_in_another_run_by_eV). An element's reference is its crystal, relaxed in each functional: face-centred cubic Au. A rate is (kT/h) exp(−barrier/kT), with that prefactor assumed, for a guest that is already at the start. It ignores the hop back, and so is no rate of diffusion. Neighbours lie within 0.45 Å of the sum of the two covalent radii. Charges and volumes are Bader's, and are null where the program warned of unstable basins at or beside the guest, and for Be, whose charges proved erratic. Moments are Hirshfeld's, and in a host that is otherwise no magnet a small one on the cell alone may be an artefact. atoms_near lists those within 3.6 Å of the guest, by their x, y and z from it in Å. band is at the one k-point, and gives each image's distance of the guest from its start in Å, and its energy in eV. Of the other bands, an unfinished one was usually stopped as too high, so its top is no saddle, and one to no well ends under 0.05 eV below its top. band's_warnings are the program's own codes. estimated_change_at_a_relaxed_volume_eV comes from the pressures and the bulk modulus, and isn't included in any value.", "lab_check": "This missed its check. It rests on three loose measurements of Cu's activation energy, with a mark of 25% on average. The last probably includes the energy of solution, and our mean top over the element is 58% under it. We found no value that we could use for amorphous Ta–N, Ta–Si–N, Ti–Si–N, W–N or a carbide. In 32 scored cases in metallic glasses the same barrier was on average 53% off, and too low in all. So these single hops' barriers and rates shouldn't be taken for those of long-range diffusion. No solution energy was checked.", "known_errors": "Sites differ, so in nitrides and carbides a case's mean solution energy has a standard error of about 0.24 eV (34% of its typical size), and its mean barrier one of 0.23 eV (18%). In other hosts those are 0.16 eV (26%) and 0.18 eV (16%). A missed path leaves a barrier too high, and a missed site leaves a solution energy too high and usually its barrier too low. A settling of the glass that no run exposed counts as binding, and leaves a solution energy too low. The later rounds of the search lowered the first round's top by over 0.1 eV in 161 of 791 voids. In 5% of hops the motion across the top is chiefly the host's, so the barrier of the guest's own step may differ. In 15 cases, a search twice as hard from another seed moved 90 solution energies by a mean of 0.24 eV (31% of their mean size): 22 down and 14 up by over 0.1 eV, and at worst by 2.0. It moved 88 barriers by a mean of 0.29 eV (22% of their mean size): 22 down and 24 up by over 0.1 eV, and at worst by 2.5. It moved those 15 cases' mean barriers by a mean of 0.16 eV (12% of their mean size). Going from the one k-point to the mesh moved 1309 barriers of voids and vacancies by a mean of 0.05 eV (5% of their mean size), and a 3×3×3 mesh then moved 16 voids' barriers by a mean of 0.02 eV (1% of their mean size). VASP's r²SCAN, on the same structures, differed from 23 barriers by a mean of 0.005 eV (0.5% of their mean size). The test of a top's order left 13 voids' barriers unchanged, 12 of them in metallic glasses. Three more, in trial cells of nitrides, gave no comparison, as the repeat found a lower start. No larger cell was tried.", "the_host": {"cells": "3 periodic cells with no surface, chosen from four or five for a low energy and no strong Bragg peak, though so small a cell can be partly ordered or demixed. Learned potentials quenched them from the melt (NEP89, under 1 GPa, at about 8 and 10 K/ps; PET-MAD-S 1.6 at about 200 K/ps). The learned PET-MAD-S 1.6 annealed each briefly and kept whichever of 550 or more local disturbances, swaps of unlike atoms among them, lowered it, and r²SCAN relaxed it to about zero stress. Such a glass can still settle further, and a deposited film can be more porous, less pure or crystalline.", "atoms_in_a_cell": {"Al": 30, "C": 40, "Ti": 40}, "in_r²SCAN_without_spin": {"density_g_cm3": 3.9, "one_cell's_rough_bulk_modulus_GPa": 140, "states_at_the_Fermi_level_per_eV_and_atom": 0.38}}, "over_the_voids": {"solution_energy_eV": {"count": 6, "mean": {"r²SCAN": -0.33, "PBEsol": -0.44, "RPBE": -0.26}, "r²SCAN's_range": [-1.47], "r²SCAN's_standard_error": 0.31, "methods'_agreement_beyond_0.05_eV": {"on_each_member's_sign": {"agree": 5, "disagree": 0, "too_close_to_tell": 1}, "on_each_pair's_order": {"agree": 15, "disagree": 0}}}, "barrier_eV": {"count": 6, "mean": {"r²SCAN": 0.93, "PBEsol": 0.89, "RPBE": 0.84}, "r²SCAN's_range": [0.7, 1.29], "r²SCAN's_standard_error": 0.1, "methods'_agreement_beyond_0.05_eV": {"on_each_member's_sign": {"agree": 6, "disagree": 0}, "on_each_pair's_order": {"agree": 9, "disagree": 0, "too_close_to_tell": 6}}}, "top_over_the_element_eV": {"count": 6, "mean": {"r²SCAN": 0.6, "PBEsol": 0.45, "RPBE": 0.58}, "r²SCAN's_range": [-0.18], "r²SCAN's_standard_error": 0.24, "methods'_agreement_beyond_0.05_eV": {"on_each_member's_sign": {"agree": 5, "disagree": 1}, "on_each_pair's_order": {"agree": 14, "disagree": 0, "too_close_to_tell": 1}}}}, "voids": [{"cell": 1, "took_the_site_of_a_host_atom": "Al", "solution_energy_eV": {"r²SCAN": -1.47, "PBEsol": -1.39, "RPBE": -1.22}, "barrier_eV": {"r²SCAN": 1.29, "PBEsol": 1.11, "RPBE": 1.13}, "top_over_the_element_eV": {"r²SCAN": -0.18, "PBEsol": -0.28, "RPBE": -0.1}, "end_over_start_eV": {"r²SCAN": 1.17, "PBEsol": 1.04, "RPBE": 1.04}, "log10_of_the_hop's_rate_per_s": {"100 °C": {"r²SCAN": -4.6, "PBEsol": -2.0, "RPBE": -2.3, "spread": 2.6}, "400 °C": {"r²SCAN": 3.5, "PBEsol": 4.9, "RPBE": 4.7, "spread": 1.4}}, "host_settled_by_eV": {"r²SCAN": 0.18}, "in_r²SCAN": {"start's_distance_from_the_void_Å": 3.3, "at_the_start": {"neighbours": {"Al": {"count": 5, "shortest_Å": 2.44, "mean_Å": 2.5}, "Ti": {"count": 4, "shortest_Å": 2.82, "mean_Å": 2.98}}, "charge_e": null, "moment_μB": 0.0, "atoms_near": "Al 0.87 2.24 -0.44; Al -0.07 -2.02 -1.38; Al -0.23 0.65 2.40; Al -2.42 0.40 0.55; Al 1.61 -1.80 1.01; Ti 1.12 0.31 -2.57; Ti 2.39 0.97 1.42; Ti -2.16 -0.06 -2.19; Ti -0.92 -2.50 1.58; C -2.82 -1.74 1.32"}, "host_atoms_displaced_over_1_Å_at_the_start": {"Al": 2, "C": 1, "Ti": 1}, "rise_in_the_cell's_pressure_on_insertion_GPa": 1.37, "estimated_change_at_a_relaxed_volume_eV": {"solution_energy": -0.03, "barrier": -0.03}, "at_the_top": {"neighbours": {"Al": {"count": 4, "shortest_Å": 2.49, "mean_Å": 2.64}, "Ti": {"count": 5, "shortest_Å": 2.5, "mean_Å": 2.79}}, "charge_e": null, "moment_μB": 0.0, "atoms_near": "Al -1.66 1.86 -0.06; Ti 0.44 0.99 2.26; Al -0.49 -1.94 1.59; Ti -0.95 0.36 -2.41; Al 2.51 0.80 0.31; Ti 0.99 -2.06 -1.35; Al -2.07 -1.80 -0.90; Ti 0.99 2.52 -1.34; C 2.77 -1.29 0.15; Ti 2.02 -1.34 2.04; C -0.77 -1.74 -2.61; Al 1.99 0.40 -2.62; Al -2.24 0.50 2.46; C -1.08 2.55 -1.99"}, "moving_most_across_the_top": "the guest", "at_the_end": {"neighbours": {"Al": {"count": 4, "shortest_Å": 2.45, "mean_Å": 2.62}, "Ti": {"count": 5, "shortest_Å": 2.5, "mean_Å": 2.72}}, "charge_e": null, "moment_μB": 0.0}, "jump_Å": 2.54, "neighbours_left_behind": 5, "other_atoms_that_moved_over_1_Å": [], "band": [[0.0, 0.0], [0.2, 0.13], [0.7, 0.54], [1.2, 0.99], [1.7, 1.33], [2.1], [2.5, 1.41]], "other_bands'_tops_eV": ["1.49", "1.57 (to no well)", "2.93 (unfinished)", "3.11 (unfinished)"], "moved_with_spin": false, "rise_in_the_cell's_pressure_from_start_to_top_GPa": 0.36}}, {"cell": 1, "took_the_site_of_a_host_atom": "C", "solution_energy_eV": {"PBEsol": 0.26, "RPBE": 0.48}, "barrier_eV": {"r²SCAN": 0.7, "PBEsol": 0.76, "RPBE": 0.61}, "top_over_the_element_eV": {"PBEsol": 1.03, "RPBE": 1.09}, "end_over_start_eV": {"r²SCAN": 0.1, "PBEsol": -0.05, "RPBE": 0.09}, "log10_of_the_hop's_rate_per_s": {"100 °C": {"r²SCAN": 3.4, "PBEsol": 2.6, "RPBE": 4.6, "spread": 2.0}, "400 °C": {"r²SCAN": 7.9, "PBEsol": 7.4, "RPBE": 8.6, "spread": 1.2}}, "host_settled_in_another_run_by_eV": {"r²SCAN": 0.55}, "in_r²SCAN": {"start's_distance_from_the_void_Å": 3.0, "at_the_start": {"neighbours": {"Al": {"count": 5, "shortest_Å": 2.46, "mean_Å": 2.58}, "C": {"count": 1, "shortest_Å": 2.53, "mean_Å": 2.53}, "Ti": {"count": 3, "shortest_Å": 2.66, "mean_Å": 2.97}}, "charge_e": null, "moment_μB": 0.0, "atoms_near": "Al -0.83 2.28 0.38; Al 0.10 0.63 2.40; C 0.56 -0.95 -2.28; Al 1.74 0.58 -1.79; Al 1.92 -1.34 1.18; Ti -1.18 -2.20 -0.93; Al -0.61 -1.73 2.07; Ti -0.72 0.40 -2.98; Ti -2.76 0.59 1.40; Al 1.40 -2.54 -1.55; Ti -3.00 0.76 -1.62; C -2.20 -1.01 -2.63; Al 3.34 1.27 0.32; C -2.87 2.17 -0.02"}, "host_atoms_displaced_over_1_Å_at_the_start": {"Al": 6, "C": 3, "Ti": 1}, "rise_in_the_cell's_pressure_on_insertion_GPa": 1.41, "estimated_change_at_a_relaxed_volume_eV": {"solution_energy": -0.01, "barrier": -0.04}, "at_the_top": {"neighbours": {"Al": {"count": 4, "shortest_Å": 2.41, "mean_Å": 2.6}, "Ti": {"count": 4, "shortest_Å": 2.57, "mean_Å": 2.83}}, "charge_e": null, "moment_μB": 0.0, "atoms_near": "Al 1.91 1.18 0.88; Al -0.33 2.42 0.38; Ti -0.55 -2.30 -1.00; Al 0.04 -1.07 2.34; C 1.15 -0.99 -2.24; Ti -2.25 0.61 1.42; Al 2.30 0.56 -1.73; Ti -2.39 0.75 -1.64; Ti -0.15 0.30 -3.00; Al 2.47 -1.43 1.17; C -2.31 2.19 -0.02; C -1.64 -1.10 -2.65; Al -2.99 -1.75 0.11"}, "moving_most_across_the_top": "Al, 2.4 Å from the guest", "at_the_end": {"neighbours": {"Al": {"count": 6, "shortest_Å": 2.45, "mean_Å": 2.54}, "Ti": {"count": 4, "shortest_Å": 3.04, "mean_Å": 3.13}}, "charge_e": null, "moment_μB": 0.0}, "jump_Å": 3.64, "neighbours_left_behind": 7, "other_atoms_that_moved_over_1_Å": ["Al 2.1", "Al 1.9", "Al 1.7", "Ti 1.4", "Al 1.3", "Al 1.1"], "band": [[0.0, 0.0], [0.5, 0.34], [0.6, 0.76], [0.3, 0.25], [0.2, 0.47], [1.4, 0.67], [2.8, -0.1], [2.8, -0.04], [3.0, 0.49], [3.2, 0.35], [3.6, 0.22]], "band's_warnings": ["neb_end_point"], "other_bands'_tops_eV": ["1.61", "1.61", "1.48 (unfinished)", "1.59 (unfinished)", "1.61 (unfinished)", "1.78 (unfinished)"], "moved_with_spin": false, "rise_in_the_cell's_pressure_from_start_to_top_GPa": 0.54}}, {"cell": 2, "solution_energy_eV": {"r²SCAN": -0.81, "PBEsol": -0.96, "RPBE": -0.63}, "barrier_eV": {"r²SCAN": 0.76, "PBEsol": 0.8, "RPBE": 0.68}, "top_over_the_element_eV": {"r²SCAN": -0.05, "PBEsol": -0.16, "RPBE": 0.05}, "end_over_start_eV": {"r²SCAN": 0.15, "PBEsol": 0.3, "RPBE": 0.19}, "log10_of_the_hop's_rate_per_s": {"100 °C": {"r²SCAN": 2.7, "PBEsol": 2.0, "RPBE": 3.8, "spread": 1.8}, "400 °C": {"r²SCAN": 7.5, "PBEsol": 7.1, "RPBE": 8.1, "spread": 1.0}}, "in_r²SCAN": {"start's_distance_from_the_void_Å": 0.5, "at_the_start": {"neighbours": {"Al": {"count": 5, "shortest_Å": 2.47, "mean_Å": 2.57}, "Ti": {"count": 3, "shortest_Å": 2.73, "mean_Å": 2.82}}, "charge_e": null, "moment_μB": 0.0, "atoms_near": "Al -2.17 0.88 -0.76; Al 0.37 -1.89 1.66; Al 0.52 -2.17 -1.26; Al -0.56 0.59 2.45; Al -2.04 -1.72 -0.22; Ti 2.04 0.28 -1.79; Ti 0.84 2.64 0.63; Ti 2.24 0.48 1.77; C 2.52 1.52 -0.08; Al -0.27 2.28 -1.96; Al 2.79 -2.02 0.12"}, "host_atoms_displaced_over_1_Å_at_the_start": {}, "rise_in_the_cell's_pressure_on_insertion_GPa": 0.91, "estimated_change_at_a_relaxed_volume_eV": {"solution_energy": -0.03, "barrier": -0.01}, "at_the_top": {"neighbours": {"Al": {"count": 6, "shortest_Å": 2.41, "mean_Å": 2.67}, "Ti": {"count": 2, "shortest_Å": 2.54, "mean_Å": 2.97}}, "charge_e": null, "moment_μB": 0.0, "atoms_near": "Al -1.92 1.41 0.36; Al 0.73 -2.39 -0.25; Ti 2.25 0.75 -0.93; Al -2.02 -1.41 0.74; Al 0.53 -1.29 2.33; Al -1.39 0.71 -2.38; Al -0.17 2.72 -1.16; Al -1.44 -2.28 -1.73; Al -0.47 0.98 3.03; C 2.63 1.93 0.77; Ti 0.88 2.97 1.41; Al 2.93 -1.61 0.95; Ti 0.81 -1.22 -3.22"}, "moving_most_across_the_top": "the guest", "at_the_end": {"neighbours": {"Al": {"count": 6, "shortest_Å": 2.43, "mean_Å": 2.58}, "Ti": {"count": 3, "shortest_Å": 2.71, "mean_Å": 2.96}}, "charge_e": null, "moment_μB": 0.0}, "jump_Å": 1.9, "neighbours_left_behind": 4, "other_atoms_that_moved_over_1_Å": [], "band": [[0.0, 0.0], [0.2, 0.13], [0.5, 0.47], [0.9, 0.69], [1.3, 0.54], [1.6, 0.3], [1.7, 0.17], [1.9, 0.11]], "other_bands'_tops_eV": ["0.70", "1.14", "1.86", "0.88 (unfinished)"], "proposed_paths_that_gave_no_band": 1, "moved_with_spin": false, "rise_in_the_cell's_pressure_from_start_to_top_GPa": 0.21}}, {"cell": 2, "took_the_site_of_a_host_atom": "Al", "solution_energy_eV": {"r²SCAN": -0.02, "PBEsol": 0.0, "RPBE": 0.04}, "barrier_eV": {"r²SCAN": 0.88, "PBEsol": 0.8, "RPBE": 0.84}, "top_over_the_element_eV": {"r²SCAN": 0.87, "PBEsol": 0.79, "RPBE": 0.88}, "end_over_start_eV": {"r²SCAN": 0.08, "PBEsol": 0.07, "RPBE": 0.06}, "log10_of_the_hop's_rate_per_s": {"100 °C": {"r²SCAN": 1.0, "PBEsol": 2.1, "RPBE": 1.5, "spread": 1.1}, "400 °C": {"r²SCAN": 6.5, "PBEsol": 7.2, "RPBE": 6.8, "spread": 0.7}}, "in_r²SCAN": {"start's_distance_from_the_void_Å": 2.6, "at_the_start": {"neighbours": {"Al": {"count": 6, "shortest_Å": 2.49, "mean_Å": 2.64}, "Ti": {"count": 4, "shortest_Å": 2.84, "mean_Å": 3.02}}, "charge_e": null, "moment_μB": 0.0}, "host_atoms_displaced_over_1_Å_at_the_start": {"Al": 2}, "rise_in_the_cell's_pressure_on_insertion_GPa": 1.56, "estimated_change_at_a_relaxed_volume_eV": {"solution_energy": -0.09, "barrier": -0.03}, "at_the_top": {"neighbours": {"Al": {"count": 7, "shortest_Å": 2.38, "mean_Å": 2.58}, "Ti": {"count": 1, "shortest_Å": 3.22, "mean_Å": 3.22}}, "charge_e": null, "moment_μB": 0.0, "atoms_near": "Al 1.11 -1.05 1.82; Al -2.15 0.47 -0.97; Al 1.30 -0.86 -1.96; Al 0.30 1.87 -1.68; Al 2.62 0.53 0.11; Al -1.10 -0.05 2.55; Al 0.61 2.17 1.67; Ti -1.45 -2.53 1.37; Al -1.65 3.04 -0.10; Al -1.12 0.23 -3.27; C 2.98 -0.87 1.60; C 0.58 -2.92 1.86; C -3.14 1.69 0.26"}, "moving_most_across_the_top": "the guest", "at_the_end": {"neighbours": {"Al": {"count": 8, "shortest_Å": 2.59, "mean_Å": 2.76}, "Ti": {"count": 2, "shortest_Å": 2.99, "mean_Å": 3.15}}, "charge_e": null, "moment_μB": 0.0}, "jump_Å": 3.57, "neighbours_left_behind": 6, "other_atoms_that_moved_over_1_Å": ["Al 2.1", "Al 1.7", "Al 1.5", "Al 1.3"], "band": [[0.0, 0.0], [0.1, 0.21], [0.4, 0.62], [0.7, 0.72], [1.1, 0.86], [1.5, 0.95], [2.0, 0.79], [2.4, 0.55], [2.7, 0.35], [3.2, 0.17], [3.6, 0.05]], "other_bands'_tops_eV": ["0.95", "0.95", "0.95", "0.95"], "moved_with_spin": false, "rise_in_the_cell's_pressure_from_start_to_top_GPa": 0.31}}, {"cell": 3, "solution_energy_eV": {"r²SCAN": -0.54, "PBEsol": -0.66, "RPBE": -0.48}, "barrier_eV": {"r²SCAN": 1.19, "PBEsol": 1.14, "RPBE": 1.08}, "top_over_the_element_eV": {"r²SCAN": 0.65, "PBEsol": 0.48, "RPBE": 0.6}, "end_over_start_eV": {"r²SCAN": 0.15, "PBEsol": 0.44, "RPBE": 0.21}, "log10_of_the_hop's_rate_per_s": {"100 °C": {"r²SCAN": -3.2, "PBEsol": -2.5, "RPBE": -1.6, "spread": 1.6}, "400 °C": {"r²SCAN": 4.2, "PBEsol": 4.6, "RPBE": 5.1, "spread": 0.9}}, "in_r²SCAN": {"start's_distance_from_the_void_Å": 1.8, "at_the_start": {"neighbours": {"Al": {"count": 6, "shortest_Å": 2.43, "mean_Å": 2.58}, "C": {"count": 1, "shortest_Å": 2.29, "mean_Å": 2.29}, "Ti": {"count": 1, "shortest_Å": 2.89, "mean_Å": 2.89}}, "charge_e": null, "moment_μB": 0.0, "atoms_near": "C -0.27 2.06 0.95; Al 0.36 -2.40 0.07; Al 2.18 1.18 0.52; Al -0.66 -0.61 2.39; Al -1.75 0.48 -1.83; Al 1.93 -0.65 -1.65; Al -2.46 -1.24 0.29; Ti -2.22 1.46 1.14; C 0.90 2.82 1.05; C 0.99 0.54 -2.96; C -3.30 0.38 -0.56; C 1.43 -2.78 -1.61"}, "host_atoms_displaced_over_1_Å_at_the_start": {}, "rise_in_the_cell's_pressure_on_insertion_GPa": 1.16, "estimated_change_at_a_relaxed_volume_eV": {"solution_energy": -0.04, "barrier": -0.02}, "at_the_top": {"neighbours": {"Al": {"count": 7, "shortest_Å": 2.37, "mean_Å": 2.63}}, "charge_e": null, "moment_μB": 0.0, "atoms_near": "Al -0.63 -2.10 -0.91; Al 1.48 1.87 -0.10; Al -1.60 -0.15 1.80; Al 1.15 -0.14 -2.29; Al 0.52 -2.25 1.54; C -1.06 2.68 0.29; Al 2.87 -0.49 0.31; Al 0.84 0.72 2.74; C 2.68 1.05 1.62; Al -3.20 -0.83 -0.34; C 0.12 3.39 0.37; C 0.72 -2.42 -2.37; Al -2.29 0.93 -2.45; Ti -2.91 1.96 0.45; C -0.02 1.06 -3.41"}, "moving_most_across_the_top": "the guest", "at_the_end": {"neighbours": {"Al": {"count": 7, "shortest_Å": 2.52, "mean_Å": 2.68}, "Ti": {"count": 1, "shortest_Å": 2.75, "mean_Å": 2.75}}, "charge_e": -3.27, "volume_Å³": 34.2, "moment_μB": 0.0}, "jump_Å": 2.73, "neighbours_left_behind": 5, "other_atoms_that_moved_over_1_Å": ["Al 1.3", "C 1.2"], "band": [[0.0, 0.0], [0.3, 0.32], [1.2, 1.12], [1.9, 0.64], [2.0, 0.58], [2.0, 0.66], [2.1, 0.78], [2.5, 0.41], [2.7, 0.25]], "other_bands'_tops_eV": ["1.12", "1.68 (unfinished)", "1.74 (unfinished)", "2.80 (unfinished)"], "moved_with_spin": false, "rise_in_the_cell's_pressure_from_start_to_top_GPa": 0.25}}, {"cell": 3, "solution_energy_eV": {"r²SCAN": 0.3, "PBEsol": 0.09, "RPBE": 0.27}, "barrier_eV": {"r²SCAN": 0.77, "PBEsol": 0.74, "RPBE": 0.69}, "top_over_the_element_eV": {"r²SCAN": 1.07, "PBEsol": 0.83, "RPBE": 0.96}, "end_over_start_eV": {"r²SCAN": -0.25, "PBEsol": -0.3, "RPBE": -0.26}, "log10_of_the_hop's_rate_per_s": {"100 °C": {"r²SCAN": 2.5, "PBEsol": 2.9, "RPBE": 3.6, "spread": 1.1}, "400 °C": {"r²SCAN": 7.4, "PBEsol": 7.6, "RPBE": 8.0, "spread": 0.6}}, "in_r²SCAN": {"start's_distance_from_the_void_Å": 2.8, "at_the_start": {"neighbours": {"Al": {"count": 5, "shortest_Å": 2.41, "mean_Å": 2.62}, "Ti": {"count": 5, "shortest_Å": 2.66, "mean_Å": 3.05}}, "charge_e": null, "moment_μB": 0.0, "atoms_near": "Al -0.42 1.92 -1.39; Al -0.03 -1.81 -1.64; Ti 0.57 0.32 2.58; Ti -2.41 0.57 0.97; Al 2.30 -0.87 -1.02; Al -1.10 -1.82 1.72; Al 1.68 2.25 0.39; C 2.83 -1.17 0.84; C -1.31 1.20 2.65; Ti 1.35 -2.65 1.24; Ti -0.81 2.89 1.48; Ti -2.42 0.13 -2.36"}, "host_atoms_displaced_over_1_Å_at_the_start": {"C": 3, "Ti": 1}, "rise_in_the_cell's_pressure_on_insertion_GPa": 2.24, "estimated_change_at_a_relaxed_volume_eV": {"solution_energy": -0.15, "barrier": 0.05}, "at_the_top": {"neighbours": {"Al": {"count": 3, "shortest_Å": 2.38, "mean_Å": 2.46}, "Ti": {"count": 5, "shortest_Å": 2.7, "mean_Å": 2.92}}, "charge_e": null, "moment_μB": 0.0}, "moving_most_across_the_top": "Al, 2.6 Å from the guest", "at_the_end": {"neighbours": {"Al": {"count": 5, "shortest_Å": 2.47, "mean_Å": 2.58}, "Ti": {"count": 5, "shortest_Å": 2.77, "mean_Å": 2.98}}, "charge_e": null, "moment_μB": 0.0}, "jump_Å": 3.58, "neighbours_left_behind": 7, "other_atoms_that_moved_over_1_Å": ["Al 2.2", "Al 1.2"], "band": [[0.0, 0.0], [0.7, 0.15], [1.1, 0.37], [1.7, 0.38], [2.2, 0.76], [2.7, 0.49], [3.3, 0.13], [3.7, -0.34], [3.8, -0.34], [3.7, -0.23], [3.6, -0.25]], "band's_warnings": ["neb_end_point"], "other_bands'_tops_eV": ["0.76", "1.14", "1.15", "1.24 (unfinished)", "1.38 (unfinished)"], "moved_with_spin": false, "rise_in_the_cell's_pressure_from_start_to_top_GPa": -0.38}}], "run_times": ["a search for paths on the learned potential PET-MAD-S 1.6 (111 atoms): 6,686 s on 16 vCPUs (AMD EPYC).", "r²SCAN relaxations and elastic bands in our DFT code, for a guest in a void, 7 runs (111 atoms): 476 to 1,659 s each on 16 vCPUs (AMD EPYC, AMD EPYC 9755, Intel Xeon).", "searches for saddles and their ends with a learned potential, and not DFT, 11 runs (111 atoms): 25 to 153 s each on one shared H100.", "r²SCAN relaxations and elastic bands in our DFT code, for a guest in a void, 14 runs (111 atoms): 24 to 134 s each on one H100.", "a search for paths on the learned potential PET-MAD-S 1.6, 4 runs (111 atoms): 1,553 to 2,132 s each on 4 vCPUs (AMD EPYC).", "searches for lower electronic states, and single points in r²SCAN, PBEsol and RPBE, in our DFT code, 7 runs (110 to 111 atoms): 31 to 89 s each on one H100.", "r²SCAN relaxation of an element's crystal in our DFT code (1 atoms): 7 s on 8 vCPUs (AMD EPYC).", "PBEsol relaxation of an element's crystal in our DFT code (1 atoms): 7 s on 8 vCPUs (AMD EPYC).", "RPBE relaxation of an element's crystal in our DFT code (1 atoms): 7 s on 8 vCPUs (AMD EPYC).", "searches for lower electronic states, and single points in r²SCAN, PBEsol and RPBE, in our DFT code, 3 runs (110 atoms): 23 to 27 s each on one H200."]}